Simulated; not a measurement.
{"formula": "C10H24ClGaN2O2", "space_group": "P-1", "property": "electric field gradients and quadrupole couplings", "method": {"name": "r²SCAN+rVV10", "program": "dft", "known_error": "In our tests on 74 crystals, 83 quadrupole couplings of various elements lay typically 10% from the measured ones, and within 25% four times in five, though small ones can be far off."}, "notes": ["The gradients are for atoms at rest. Vzz is the tensor's principal value of largest size. A coupling is the size of eQVzz/h, for the isotope's tabulated quadrupole moment Q (Stone, IAEA, INDC(NDS)-0833, 2021). A site's number counts its element's sites in the structure's order.", "Our tests had no ²H, and no ¹⁴N in a molecule. Where water or a CH₃, NH₃ or NH₄ group turns, a measured coupling is an average, and can be far smaller.", "The remaining notes are on the crystal's structure and ground state.", "In a crystal of molecules, the gap in r²SCAN+rVV10 was typically 35 to 45% narrower than by G₀W₀ in our tests."], "values": {"sites": {"N1": {"Vzz_1e21_V_per_m2": -7.67, "asymmetry": 0.04, "isotope": "14N", "quadrupole_coupling_size_MHz": 3.79, "highest_NQR_line_MHz": 2.88}, "N2": {"Vzz_1e21_V_per_m2": -7.73, "asymmetry": 0.01, "isotope": "14N", "quadrupole_coupling_size_MHz": 3.82, "highest_NQR_line_MHz": 2.88}, "H1": {"Vzz_1e21_V_per_m2": 2.55, "asymmetry": 0.04, "isotope": "2H", "quadrupole_coupling_size_MHz": 0.176, "highest_NQR_line_MHz": 0.134}, "H2": {"Vzz_1e21_V_per_m2": 2.67, "asymmetry": 0.07, "isotope": "2H", "quadrupole_coupling_size_MHz": 0.184, "highest_NQR_line_MHz": 0.141}, "H3": {"Vzz_1e21_V_per_m2": 2.78, "asymmetry": 0.03, "isotope": "2H", "quadrupole_coupling_size_MHz": 0.192, "highest_NQR_line_MHz": 0.146}, "H4": {"Vzz_1e21_V_per_m2": 2.82, "asymmetry": 0.03, "isotope": "2H", "quadrupole_coupling_size_MHz": 0.195, "highest_NQR_line_MHz": 0.148}, "H5": {"Vzz_1e21_V_per_m2": 2.59, "asymmetry": 0.06, "isotope": "2H", "quadrupole_coupling_size_MHz": 0.179, "highest_NQR_line_MHz": 0.137}, "H6": {"Vzz_1e21_V_per_m2": 2.53, "asymmetry": 0.04, "isotope": "2H", "quadrupole_coupling_size_MHz": 0.175, "highest_NQR_line_MHz": 0.133}, "H7": {"Vzz_1e21_V_per_m2": 2.66, "asymmetry": 0.06, "isotope": "2H", "quadrupole_coupling_size_MHz": 0.183, "highest_NQR_line_MHz": 0.14}, "H8": {"Vzz_1e21_V_per_m2": 2.78, "asymmetry": 0.08, "isotope": "2H", "quadrupole_coupling_size_MHz": 0.192, "highest_NQR_line_MHz": 0.148}, "H9": {"Vzz_1e21_V_per_m2": 2.57, "asymmetry": 0.07, "isotope": "2H", "quadrupole_coupling_size_MHz": 0.178, "highest_NQR_line_MHz": 0.136}, "H10": {"Vzz_1e21_V_per_m2": 2.81, "asymmetry": 0.02, "isotope": "2H", "quadrupole_coupling_size_MHz": 0.194, "highest_NQR_line_MHz": 0.147}, "H11": {"Vzz_1e21_V_per_m2": 2.8, "asymmetry": 0.02, "isotope": "2H", "quadrupole_coupling_size_MHz": 0.194, "highest_NQR_line_MHz": 0.146}, "H12": {"Vzz_1e21_V_per_m2": 2.76, "asymmetry": 0.07, "isotope": "2H", "quadrupole_coupling_size_MHz": 0.191, "highest_NQR_line_MHz": 0.147}, "H13": {"Vzz_1e21_V_per_m2": 2.82, "asymmetry": 0.02, "isotope": "2H", "quadrupole_coupling_size_MHz": 0.195, "highest_NQR_line_MHz": 0.147}, "H14": {"Vzz_1e21_V_per_m2": 2.75, "asymmetry": 0.07, "isotope": "2H", "quadrupole_coupling_size_MHz": 0.19, "highest_NQR_line_MHz": 0.146}, "H15": {"Vzz_1e21_V_per_m2": 2.83, "asymmetry": 0.03, "isotope": "2H", "quadrupole_coupling_size_MHz": 0.195, "highest_NQR_line_MHz": 0.148}, "H16": {"Vzz_1e21_V_per_m2": 2.69, "asymmetry": 0.07, "isotope": "2H", "quadrupole_coupling_size_MHz": 0.186, "highest_NQR_line_MHz": 0.143}, "H17": {"Vzz_1e21_V_per_m2": 2.66, "asymmetry": 0.06, "isotope": "2H", "quadrupole_coupling_size_MHz": 0.184, "highest_NQR_line_MHz": 0.141}, "H18": {"Vzz_1e21_V_per_m2": 2.8, "asymmetry": 0.08, "isotope": "2H", "quadrupole_coupling_size_MHz": 0.194, "highest_NQR_line_MHz": 0.149}, "H19": {"Vzz_1e21_V_per_m2": 2.77, "asymmetry": 0.07, "isotope": "2H", "quadrupole_coupling_size_MHz": 0.192, "highest_NQR_line_MHz": 0.147}, "H20": {"Vzz_1e21_V_per_m2": 2.69, "asymmetry": 0.08, "isotope": "2H", "quadrupole_coupling_size_MHz": 0.186, "highest_NQR_line_MHz": 0.143}, "H21": {"Vzz_1e21_V_per_m2": 2.76, "asymmetry": 0.07, "isotope": "2H", "quadrupole_coupling_size_MHz": 0.191, "highest_NQR_line_MHz": 0.146}, "H22": {"Vzz_1e21_V_per_m2": 2.69, "asymmetry": 0.07, "isotope": "2H", "quadrupole_coupling_size_MHz": 0.186, "highest_NQR_line_MHz": 0.143}, "H23": {"Vzz_1e21_V_per_m2": 2.63, "asymmetry": 0.06, "isotope": "2H", "quadrupole_coupling_size_MHz": 0.182, "highest_NQR_line_MHz": 0.139}, "H24": {"Vzz_1e21_V_per_m2": 2.67, "asymmetry": 0.08, "isotope": "2H", "quadrupole_coupling_size_MHz": 0.184, "highest_NQR_line_MHz": 0.142}, "Ga": {"Vzz_1e21_V_per_m2": -6.05, "asymmetry": 0.78, "isotope": "69Ga", "quadrupole_coupling_size_MHz": 25.0, "highest_NQR_line_MHz": 13.7}, "C1": {"Vzz_1e21_V_per_m2": 2.89, "asymmetry": 0.33}, "C2": {"Vzz_1e21_V_per_m2": 2.81, "asymmetry": 0.07}, "C3": {"Vzz_1e21_V_per_m2": 2.86, "asymmetry": 0.36}, "C4": {"Vzz_1e21_V_per_m2": 0.39, "asymmetry": 0.33}, "C5": {"Vzz_1e21_V_per_m2": -0.38, "asymmetry": 0.74}, "C6": {"Vzz_1e21_V_per_m2": 3.03, "asymmetry": 0.31}, "C7": {"Vzz_1e21_V_per_m2": 3.09, "asymmetry": 0.29}, "C8": {"Vzz_1e21_V_per_m2": 2.87, "asymmetry": 0.26}, "C9": {"Vzz_1e21_V_per_m2": 2.75, "asymmetry": 0.07}, "C10": {"Vzz_1e21_V_per_m2": 2.95, "asymmetry": 0.17}, "O1": {"Vzz_1e21_V_per_m2": 15.6, "asymmetry": 0.5, "isotope": "17O", "quadrupole_coupling_size_MHz": 9.65, "highest_NQR_line_MHz": 2.77}, "O2": {"Vzz_1e21_V_per_m2": 15.5, "asymmetry": 0.51, "isotope": "17O", "quadrupole_coupling_size_MHz": 9.62, "highest_NQR_line_MHz": 2.76}, "Cl": {"Vzz_1e21_V_per_m2": 14.9, "asymmetry": 0.17, "Vzz_axis": "towards a neighbouring Ga", "isotope": "35Cl", "quadrupole_coupling_size_MHz": 29.5, "highest_NQR_line_MHz": 14.8}}}, "structure": {"cell": {"a": 7.64, "b": 7.854, "c": 11.77, "alpha": 99.13, "beta": 92.01, "gamma": 103.05}, "sites": [["N", "2i", 0.2151, 0.2237, 0.217], ["N", "2i", 0.2627, 0.1384, 0.7131], ["H", "2i", -0.0144, 0.7867, 0.9931], ["H", "2i", 0.0554, 0.4039, 0.2568], ["H", "2i", 0.1188, 0.5209, 0.9404], ["H", "2i", 0.1275, 0.621, 0.4513], ["H", "2i", 0.1461, 0.2033, 0.564], ["H", "2i", 0.181, 0.9475, 0.4848], ["H", "2i", 0.1998, 0.4531, 0.1455], ["H", "2i", 0.1895, 0.3717, 0.6878], ["H", "2i", 0.2305, 0.0876, 0.0482], ["H", "2i", 0.2416, 0.6297, 0.5868], ["H", "2i", 0.2461, 0.6343, 0.8401], ["H", "2i", 0.2601, 0.3625, 0.3869], ["H", "2i", 0.283, 0.7214, 0.9902], ["H", "2i", 0.3219, 0.3297, 0.8636], ["H", "2i", 0.3606, 0.7198, 0.4743], ["H", "2i", 0.3714, 0.3239, 0.6073], ["H", "2i", 0.3608, 0.9132, 0.713], ["H", "2i", 0.3977, 0.0753, 0.1526], ["H", "2i", 0.3947, 0.2079, 0.3512], ["H", "2i", 0.4116, 0.2762, 0.0977], ["H", "2i", 0.3973, 0.1335, 0.8703], ["H", "2i", 0.4454, 0.4129, 0.2989], ["H", "2i", 0.4581, 0.0457, 0.6112], ["H", "2i", 0.515, 0.2936, 0.7906], ["Ga", "2i", 0.0089, 0.9777, 0.7501], ["C", "2i", 0.0412, 0.7596, 0.9088], ["C", "2i", 0.1118, 0.3456, 0.1801], ["C", "2i", 0.1873, 0.8781, 0.5586], ["C", "2i", 0.1808, 0.6519, 0.921], ["C", "2i", 0.2328, 0.7016, 0.5152], ["C", "2i", 0.2408, 0.2666, 0.6382], ["C", "2i", 0.3195, 0.1617, 0.1228], ["C", "2i", 0.3364, 0.308, 0.3199], ["C", "2i", 0.3323, 0.993, 0.6495], ["C", "2i", 0.3825, 0.2297, 0.8157], ["O", "2i", 0.0187, 0.8481, 0.6059], ["O", "2i", 0.1229, 0.9218, 0.8754], ["Cl", "2i", 0.138, 0.8065, 0.2322]], "relaxed_in": "r²SCAN+rVV10", "starting_structure": "a measured one from the Crystallography Open Database"}, "ground_state": {"method": "r²SCAN+rVV10", "program": "dft", "energy_above_hull_meV_per_atom": 130, "magnetic_order": "none"}, "notes_on_the_results": {"notes": ["By Löwdin's projections, Cl's p orbital along the axis of Vzz holds 1.67 electrons, and the two across it 1.93 each on average. These counts move charge from anions to cations, so they compare only between sites with like neighbours, and to about 0.03 electron. In our tests such counts followed large changes of a gradient, but not always those of about 10%.", "The remaining notes are on the crystal's structure and ground state.", "Its volume ends 6% smaller than in the measured structure from which it began. The calculation leaves out thermal and zero-point expansion."]}, "run_times": {"this_property": ["r²SCAN+rVV10 single point with electric field gradients (80 atoms, 64 k-points): 52 s on 16 vCPUs (Intel Xeon).", "r²SCAN+rVV10 single point (80 atoms, 64 k-points): 34 s on 16 vCPUs (AMD EPYC).", "Together these used 23 vCPU-minutes."]}}